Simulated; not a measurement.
{"material": "amorphous Si₈₁La₁₃Al₆ oxynitride with 9% N", "family": "silicate, aluminate and oxynitride glasses", "design": {"Al": 6, "Mg": 0, "Sr": 0, "La": 13, "Y": 0, "Sc": 0, "Ta": 0, "Ti": 0, "nitrogen": 9}, "nominal_atomic_percent": {"Si": 28.69, "La": 4.61, "Al": 2.12, "O": 58.76, "N": 5.81}, "method": "A learned potential (a NEP fitted to r²SCAN) cooled 16 melts of about 399 atoms from 4037 K at 7 K/ps in LAMMPS. Anions were kept from pairing in the melts, and any percentage of N in the name is of the anions. The densities and neighbours are the potential's, at 300 K, over the 16 that stayed amorphous. The mean coordination counts the anions around a cation, which lie within 2.4 Å of Al, 3.2 Å of La and 2.1 Å of Si, or 0.1 Å more for nitrogen. The neighbours are counted in the same way. The rest are means over small cells, which the potential quenched faster. r²SCAN in the DFT code relaxed the atoms without spin, in a cell whose volume the potential had set, and HSE06 was run on the result. A gap lies between a cell's highest filled and lowest empty levels at Γ, so tail and defect states count. The formation energy is from the elements' crystals and O₂ and N₂ molecules, with no correction. The quench is many orders of magnitude faster than any real melt's, and the glass has no hydrogen or pores, so a deposited film may be denser or lighter. This composition may crystallise, unmix or lose nitrogen when it is really melted.", "check_against_measurements": {"summary": "This method's density was compared with 56 measurements on bulk silicate, aluminate and oxynitride glasses, of which 23 were new after the potential's last refit. It was 4% low on average and 11% low at worst, in the only glass with Ta, and a change between two glasses was off by 3.7% (root mean square). Only one glass had Ti, and every one with nitrogen also had Mg, Sr, Sc, Y or La. The number density is the same quantity over the known mean mass, so it has the same errors. No deposited film was compared, and nor was any gap, formation energy or coordination number.", "properties": {"density": {"bar": "met", "least_change_taken_as_resolved": "8%"}, "number density": {"bar": "met", "least_change_taken_as_resolved": "8%"}}}, "density_g_per_cm3": {"mean": 2.901, "standard_error": 0.011}, "atoms_per_nm3": {"mean": 69.193, "standard_error": 0.275}, "mean_coordination": {"mean": 4.347, "standard_error": 0.011}, "formation_energy_ev_per_atom": {"mean": -2.828, "standard_error": 0.012}, "r2scan_gap_ev": {"mean": 3.713, "standard_error": 0.186}, "hse06_gap_ev": {"mean": 5.036, "standard_error": 0.164}, "each_glass_density_g_per_cm3": [2.878, 2.913, 2.849, 2.871, 2.948, 2.899, 2.969, 2.876, 2.835, 2.817, 2.902, 2.943, 2.909, 2.896, 2.97, 2.938], "neighbours": {"Al": {"O": {"number": 3.691, "distance_angstrom": 1.776}, "N": {"number": 0.36, "distance_angstrom": 1.859}}, "La": {"O": {"number": 6.044, "distance_angstrom": 2.596}, "N": {"number": 0.578, "distance_angstrom": 2.603}}, "Si": {"O": {"number": 3.501, "distance_angstrom": 1.633}, "N": {"number": 0.503, "distance_angstrom": 1.718}}}, "small_cells": {"asked": 6, "relaxed": 6, "with_hse06": 6, "whose_relaxation_ended_early": 0, "with_crystalline_order": 0}, "run_times": ["a learned potential's quench at 7 K/ps in LAMMPS, 4 melts to a run, 4 runs (398 to 401 atoms): 4,586 to 4,746 s each on 4 vCPUs (AMD EPYC).", "a learned potential's quench of 6 small cells in LAMMPS (79 atoms): 172 s on 4 vCPUs (Intel Xeon).", "r²SCAN relaxation, 6 runs (79 to 82 atoms): 53 to 80 s each on 16 vCPUs (Intel Xeon).", "r²SCAN single point, 6 runs (79 to 82 atoms): 9 to 13 s each on 16 vCPUs (Intel Xeon).", "HSE06 single point, 6 runs (79 to 82 atoms): 17 to 41 s each on 16 vCPUs (Intel Xeon)."]}